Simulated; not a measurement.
{"material": "amorphous SiO₂/largely crystalline HfO₂ with an oxide layer of 75% B and 25% Tm", "family": "dipole layers between amorphous silica and largely crystalline hafnia", "design": {"dopant": "Tm", "codopant": "B", "share": 75}, "added_cations_1e14_per_cm2": {"B": 5.44, "Tm": 1.81}, "method": "Learned potentials made this structure. NEP89 quenched the two films, and PET-MAD relaxed them, and then, with every mass set to 25 u, melted the middle of the stack at 5000 K, held it at 3200 K for 4.5 ps, cooled it to 1400 K in 9 ps and then to 100 K, and relaxed it. r²SCAN in our DFT code at 500 eV (PAW, Γ point, dipole correction) then relaxed it for up to 12 steps, towards 0.12 eV/Å. Atoms tagged 0 stayed where the potentials put them, and those tagged 2 moved as one body. The undoped stacks' and crystalline oxides' values were calculated beforehand in our DFT code, with the same PAW files. A threshold shift is the vacuum step of a blank, which is the same stack with a layer of HfO₂, less this stack's. The learned potential is poor for open 4f shells, so it melted Lu in place of Tm, and only the DFT relaxation tells the two apart. There Tm is trivalent, with its 4f electrons held in the core, so their levels are left out of the gap.", "check_against_measurements": "This method missed its check: for six elements, differences between mean shifts were 0.32 V off, where 0.25 was allowed and predicting no change gives 0.44. That supports a large change's direction, and not its size. The other quantities are unchecked. No measured shift was compared for B. No measured shift was compared for Tm.", "limits": "There is no silicon channel, gate metal or fixed charge, and the layer was put at the interface by hand. The potentials have no explicit long-range electrostatics. PET-MAD's energies favour large dipoles more than r²SCAN's do, so it probably exaggerates differences between layers. The slab's free faces can set its gap. The melt's height is fixed by an assumed volume for each oxide, which the added thickness mostly repeats.", "note": "This is one small glass. Its step scatters from glass to glass by 0.6 to 1.2 V, depending on the layer, so only the mean of many is a prediction. A state's shares are as our DFT code divides it among the atoms, and another division would give other shares.", "caution": "Some of these results are doubtful; see the notes after them.", "zero_of_the_shifts": "The blank only adds HfO₂ to HfO₂, which should shift nothing, yet its vacuum step lies 0.26 ± 0.05 V from that of the stack with no layer, for an unknown cause. So the zero of these shifts is unsure by about that much, and those from the blank were mostly more negative than the measured ones. This layer's mean shift is negative from the blank and positive from the stack with no layer, so the calculation doesn't show which way it moves a threshold.", "threshold_shift_of_all_cells_V": {"mean": -0.228, "standard_error": 0.086, "cells": 127, "mean_from_the_stack_with_no_layer": 0.036}, "r2SCAN": {"vacuum_step_hafnia_less_silica_eV": -2.56, "slab_gap_eV": 3.573, "highest_filled_state_shares": {"O": 0.94, "Si": 0.04, "Hf": 0.0, "Tm": 0.01, "B": 0.0}, "lowest_empty_state_shares": {"O": 0.4, "Si": 0.0, "Hf": 0.6, "Tm": 0.0, "B": 0.0}, "threshold_shift_V": 0.769, "largest_force_left_eV_per_angstrom": 0.143, "dopants": {"B": {"effective_coordination_number": 3.04, "oxygen_bond_angstrom": 1.39, "share_of_its_oxygens_on_Si": 0.26, "share_of_its_oxygens_on_Hf": 0.58}, "Tm": {"effective_coordination_number": 4.01, "oxygen_bond_angstrom": 2.153, "share_of_its_oxygens_on_Si": 0.44, "share_of_its_oxygens_on_Hf": 0.22}}, "Si_O_Si_bridges": 43, "oxygens_on_one_Si": 10, "O_O_bonds": 0}, "structure_from_the_learned_potentials": {"cell_angstrom": [10.5, 10.5, 29.0], "elements": "O O Si O Si O Si O O O O Si O Si O O Si O O O O O O Si O O O O Si O O O Si Si Si O O Si O O Si O Si O O Si Si O O Si O Si Si O Si Si O O O O O O O O O O O Si O O Si Si Hf O O Hf O Hf Hf O O O O O O Hf O Hf O O O O O Hf Hf O Hf Hf O O Hf Hf O O Hf Hf Hf O O Hf O Hf O O O O O O Hf Hf O O O Hf O Hf O O O O O O O O O O O O Hf O O O Hf Hf Tm O O Tm B O O O B B O O B B B O O O O O", "tags": "11100011000100101010111111001111011110100100110001010000101110011011010122222211221222221121222212211121121121211122221212121121112111112112112111111111111111111111", "positions_angstrom": [[7.107, 2.602, 10.408], [2.916, 5.549, 10.188], [1.682, 6.503, 10.772], [10.055, 2.446, 9.103], [4.059, 4.326, 6.153], [10.076, 6.903, 7.945], [4.129, 2.817, 13.363], [7.999, 1.478, 12.686], [9.13, 8.247, 6.066], [6.52, 6.773, 7.908], [8.006, 0.011, 5.998], [5.241, 9.682, 10.797], [5.602, 4.932, 6.087], [1.937, 6.441, 5.845], [0.176, 5.99, 10.373], [5.473, 0.71, 6.736], [5.709, 5.242, 12.408], [7.048, 4.171, 8.14], [6.118, 4.988, 10.801], [9.766, 10.467, 7.851], [8.885, 0.579, 10.377], [5.582, 8.311, 10.013], [1.652, 7.784, 9.765], [3.339, 1.452, 9.601], [3.934, 2.985, 9.794], [8.977, 6.371, 12.168], [3.003, 5.303, 5.307], [2.064, 6.485, 7.47], [7.609, 1.247, 11.15], [6.904, 5.736, 13.417], [1.537, 3.744, 9.225], [5.339, 3.776, 13.016], [3.913, 1.186, 6.58], [9.074, 6.253, 10.555], [7.132, 4.118, 9.828], [4.657, 9.246, 12.288], [4.537, 1.338, 12.762], [9.46, 9.825, 6.361], [8.556, 4.826, 10.033], [7.665, 1.368, 8.193], [1.809, 9.397, 6.103], [8.132, 7.464, 9.849], [6.841, 5.403, 7.085], [6.835, 9.361, 8.112], [6.538, 0.049, 11.13], [0.808, 2.617, 10.115], [6.793, 7.977, 8.967], [0.389, 10.054, 5.577], [3.007, 0.001, 5.87], [4.712, 10.403, 13.46], [3.948, 2.685, 5.861], [3.058, 4.269, 9.187], [1.074, 7.456, 8.306], [0.328, 6.162, 5.54], [9.141, 1.09, 8.867], [9.542, 6.713, 6.418], [9.696, 9.417, 17.868], [3.537, 4.511, 7.634], [4.208, 0.184, 10.086], [8.45, 3.786, 12.85], [0.419, 2.863, 11.682], [3.166, 1.264, 8.025], [1.465, 8.93, 7.665], [2.782, 3.322, 12.62], [3.81, 2.557, 14.934], [2.218, 7.992, 5.341], [0.68, 4.232, 13.881], [8.463, 5.346, 13.314], [8.254, 5.712, 6.305], [1.85, 1.357, 10.23], [6.946, 0.243, 7.242], [1.266, 2.956, 13.094], [9.786, 8.818, 23.255], [2.782, 2.321, 21.687], [8.031, 4.725, 23.682], [8.035, 0.91, 22.167], [9.78, 2.323, 21.684], [4.533, 0.91, 22.17], [2.813, 2.567, 19.573], [8.093, 1.292, 20.07], [2.783, 7.568, 21.67], [1.034, 9.962, 23.687], [6.064, 10.321, 14.358], [8.037, 9.967, 23.688], [9.784, 5.041, 21.868], [6.285, 8.819, 23.259], [6.283, 10.295, 21.878], [1.036, 6.156, 22.15], [4.441, 3.718, 19.303], [6.253, 9.507, 18.248], [4.531, 9.966, 23.693], [6.127, 6.983, 17.917], [9.789, 7.569, 21.668], [2.785, 3.574, 23.268], [6.284, 3.577, 23.263], [8.032, 2.281, 23.639], [9.788, 2.721, 19.564], [9.782, 3.575, 23.266], [9.786, 10.295, 21.872], [0.589, 4.821, 16.166], [2.73, 0.994, 15.488], [5.026, 5.428, 18.201], [4.536, 2.279, 23.644], [4.468, 6.432, 19.942], [6.244, 7.976, 19.572], [1.034, 0.91, 22.166], [7.896, 0.15, 18.393], [2.57, 6.482, 17.822], [1.034, 7.52, 23.626], [9.767, 7.896, 19.59], [1.034, 4.719, 23.684], [2.745, 7.844, 19.493], [4.448, 8.965, 19.837], [0.936, 6.454, 19.918], [6.284, 5.042, 21.862], [8.037, 7.526, 23.621], [6.279, 2.321, 21.683], [2.786, 5.039, 21.87], [4.542, 0.03, 18.383], [8.035, 6.159, 22.148], [8.085, 8.983, 19.801], [4.536, 4.723, 23.684], [8.112, 6.262, 19.896], [2.784, 8.817, 23.258], [2.78, 9.398, 18.061], [0.658, 5.404, 18.007], [1.03, 2.276, 23.64], [4.448, 1.238, 20.058], [3.378, 9.977, 14.311], [8.098, 3.787, 20.255], [6.286, 7.572, 21.669], [2.823, 1.439, 17.877], [6.831, 4.525, 18.55], [1.044, 1.292, 19.98], [9.343, 4.589, 18.555], [0.966, 9.002, 19.726], [4.538, 7.526, 23.621], [9.652, 8.698, 15.606], [6.309, 2.804, 19.674], [2.784, 10.294, 21.874], [10.052, 7.174, 17.6], [1.204, 3.718, 19.088], [4.535, 6.158, 22.149], [1.063, 0.048, 18.308], [9.533, 0.441, 15.483], [7.44, 0.212, 16.258], [9.66, 1.443, 18.006], [3.302, 7.585, 13.477], [3.159, 6.323, 16.445], [9.329, 5.467, 14.692], [4.104, 5.335, 16.472], [1.368, 1.637, 14.066], [6.155, 0.128, 15.711], [0.021, 4.818, 14.917], [6.312, 1.522, 18.248], [2.803, 7.079, 15.441], [8.525, 2.54, 13.413], [8.096, 4.898, 19.285], [9.8, 8.353, 16.843], [1.814, 6.974, 12.27], [4.563, 6.305, 12.602], [4.928, 0.31, 16.358], [9.095, 2.24, 14.584], [1.01, 0.31, 16.317]]}, "structure_after_r2SCAN": {"cell_angstrom": [10.5, 10.5, 29.0], "elements": "O O Si O Si O Si O O O O Si O Si O O Si O O O O O O Si O O O O Si O O O Si Si Si O O Si O O Si O Si O O Si Si O O Si O Si Si O Si Si O O O O O O O O O O O Si O O Si Si Hf O O Hf O Hf Hf O O O O O O Hf O Hf O O O O O Hf Hf O Hf Hf O O Hf Hf O O Hf Hf Hf O O Hf O Hf O O O O O O Hf Hf O O O Hf O Hf O O O O O O O O O O O O Hf O O O Hf Hf Tm O O Tm B O O O B B O O B B B O O O O O", "tags": "11100011000100101010111111001111011110100100110001010000101110011011010122222211221222221121222212211121121121211122221212121121112111112112112111111111111111111111", "positions_angstrom": [[7.121, 2.621, 10.479], [2.885, 5.559, 10.175], [1.627, 6.476, 10.753], [10.055, 2.446, 9.103], [4.059, 4.326, 6.153], [10.076, 6.903, 7.945], [3.892, 2.983, 13.241], [8.159, 1.519, 12.768], [9.13, 8.247, 6.066], [6.52, 6.773, 7.908], [8.006, 0.011, 5.998], [5.27, 9.749, 10.792], [5.602, 4.932, 6.087], [1.937, 6.441, 5.845], [0.14, 5.942, 10.344], [5.473, 0.71, 6.736], [5.548, 5.329, 12.314], [7.048, 4.171, 8.14], [6.008, 5.0, 10.738], [9.766, 10.467, 7.851], [8.867, 0.58, 10.388], [5.635, 8.357, 10.066], [1.609, 7.779, 9.781], [3.369, 1.498, 9.59], [3.95, 3.03, 9.792], [8.917, 6.475, 12.112], [3.003, 5.303, 5.307], [2.064, 6.485, 7.47], [7.647, 1.275, 11.213], [6.742, 5.882, 13.286], [1.549, 3.749, 9.139], [5.177, 3.881, 12.988], [3.913, 1.186, 6.58], [9.054, 6.281, 10.511], [7.082, 4.128, 9.827], [4.452, 9.385, 12.192], [4.177, 1.527, 12.514], [9.46, 9.825, 6.361], [8.484, 4.859, 10.05], [7.665, 1.368, 8.193], [1.809, 9.397, 6.103], [8.152, 7.502, 9.802], [6.841, 5.403, 7.085], [6.835, 9.361, 8.112], [6.536, 0.103, 11.299], [0.819, 2.661, 10.062], [6.793, 7.977, 8.967], [0.389, 10.054, 5.577], [3.007, 0.001, 5.87], [4.324, 10.622, 13.272], [3.948, 2.685, 5.861], [3.06, 4.292, 9.169], [1.074, 7.456, 8.306], [0.328, 6.162, 5.54], [9.141, 1.09, 8.867], [9.542, 6.713, 6.418], [9.147, 9.678, 17.627], [3.537, 4.511, 7.634], [4.327, 0.266, 9.995], [8.28, 3.915, 12.767], [0.299, 3.031, 11.553], [3.166, 1.264, 8.025], [1.465, 8.93, 7.665], [2.586, 3.634, 12.556], [3.52, 2.614, 14.776], [2.218, 7.992, 5.341], [0.425, 4.438, 13.775], [8.293, 5.492, 13.223], [8.254, 5.712, 6.305], [1.887, 1.426, 10.268], [6.946, 0.243, 7.242], [1.072, 3.215, 12.969], [9.236, 9.168, 23.058], [2.232, 2.67, 21.49], [7.481, 5.074, 23.485], [7.485, 1.26, 21.97], [9.23, 2.672, 21.487], [3.983, 1.26, 21.973], [2.269, 2.857, 19.366], [7.522, 1.63, 19.876], [2.232, 7.918, 21.473], [0.484, 10.312, 23.49], [5.658, 10.609, 14.197], [7.487, 10.316, 23.491], [9.234, 5.391, 21.67], [5.735, 9.169, 23.062], [5.733, 10.645, 21.681], [0.486, 6.506, 21.953], [3.886, 4.033, 19.123], [5.747, 9.835, 18.108], [3.981, 10.316, 23.496], [5.527, 7.314, 17.713], [9.239, 7.918, 21.47], [2.234, 3.924, 23.071], [5.733, 3.927, 23.066], [7.482, 2.63, 23.442], [9.256, 3.052, 19.399], [9.232, 3.925, 23.069], [9.235, 10.645, 21.674], [0.363, 5.038, 16.07], [2.296, 1.15, 15.323], [4.466, 5.735, 18.029], [3.985, 2.628, 23.446], [3.941, 6.762, 19.771], [5.718, 8.287, 19.37], [0.484, 1.259, 21.969], [7.394, 0.478, 18.182], [2.071, 6.793, 17.675], [0.484, 7.87, 23.429], [9.231, 8.224, 19.386], [0.484, 5.068, 23.486], [2.207, 8.196, 19.288], [3.908, 9.29, 19.645], [0.401, 6.791, 19.743], [5.734, 5.392, 21.665], [7.487, 7.876, 23.424], [5.729, 2.671, 21.486], [2.236, 5.389, 21.672], [4.023, 0.325, 18.201], [7.485, 6.509, 21.951], [7.575, 9.314, 19.618], [3.985, 5.073, 23.487], [7.553, 6.588, 19.694], [2.234, 9.167, 23.061], [2.249, 9.716, 17.843], [0.142, 5.704, 17.87], [0.48, 2.625, 23.443], [3.907, 1.558, 19.858], [2.986, 10.18, 14.09], [7.55, 4.12, 20.076], [5.736, 7.922, 21.472], [2.276, 1.741, 17.645], [6.281, 4.854, 18.366], [0.534, 1.602, 19.797], [8.808, 4.907, 18.368], [0.415, 9.345, 19.493], [3.988, 7.875, 23.424], [9.089, 8.857, 15.39], [5.776, 3.118, 19.465], [2.234, 10.643, 21.677], [9.519, 7.434, 17.418], [0.664, 4.042, 18.967], [3.984, 6.508, 21.952], [0.484, 0.383, 18.052], [9.008, 0.55, 14.968], [6.986, 0.47, 16.076], [9.195, 1.712, 17.92], [3.141, 7.738, 13.371], [2.64, 6.617, 16.296], [9.088, 5.644, 14.632], [3.534, 5.578, 16.305], [1.071, 1.861, 13.876], [5.699, 0.375, 15.551], [-0.209, 5.018, 14.827], [5.784, 1.839, 18.032], [2.37, 7.444, 15.324], [8.364, 2.761, 13.477], [7.546, 5.216, 19.092], [9.246, 8.592, 16.644], [1.676, 6.94, 12.259], [4.407, 6.401, 12.503], [4.465, 0.487, 16.187], [8.703, 2.611, 14.752], [0.446, 0.535, 16.038]]}, "notes_on_the_results": {"known_limit": "Where our DFT code holds a lanthanide's 4f shell in the core, it uses pslibrary's PAW files with an added f projector. That projector was set by agreement with VASP, so a repeat in VASP isn't wholly independent. "}, "run_times": ["melt and quench of 2 cells with the learned potential PET-MAD, 64 runs (164 atoms): 2,099 to 4,952 s each on 4 vCPUs (AMD EPYC, Intel Xeon).", "r²SCAN relaxation in our DFT code, 128 runs (164 atoms): 104 to 811 s each on 16 vCPUs (AMD EPYC, Intel Xeon).", "HSE06 single point in our DFT code, 4 runs (164 atoms): 453 to 1,046 s each on 16 vCPUs (AMD EPYC, Intel Xeon)."]}